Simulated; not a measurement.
{"material": "amorphous Si₄₀Ge₂₈Se₁₉Te₁₃", "family": "selector and phase-change alloys", "design": {"base": "Si", "second": "Se", "second_percent": 19, "third": "Te", "third_percent": 13, "fourth": "Ge", "fourth_percent": 28}, "nominal_atomic_percent": {"Ge": 28.0, "Se": 19.0, "Si": 40.0, "Te": 13.0}, "method": "One cell of this glass, which learned potentials quenched from the melt and DFT then relaxed. One cell's values scatter about the glass's. The melts were cooled under a load, which was chosen to bring six trial glasses near their measured densities. So fast a quench leaves more disorder than a real glass has, and the composition may really crystallise or unmix. VASP then calculated the cells in r²SCAN+rVV10 at one k-point, without spin. A cell counts as relaxed if no force is over 0.15 eV/Å. A learned potential proposes how the ions follow a strain or a field, and directions in which it slides are pinned. That can leave one cell's modulus a fifth too high. The moduli are Voigt's averages, an upper bound. Neighbours are counted within 0.4 Å of the sum of their covalent radii but not across four-membered rings, and their means are over the atoms. The mean bond length averages each kind of bond's median. The formation energy is from the elements' crystals and molecules, whose runs had their own cutoff and k-meshes, with no correction. The electrons' responses are plain r²SCAN's. The spectrum is of independent electrons on a finer mesh, with the empty bands raised by HSE06's shift. Tauc's line is fitted where α is 100,000 to 400,000 per cm. The index is at 1550 nm, from that spectrum alone. The index leaves out the defects' absorption, below the Tauc gap or under 0.25 eV in r²SCAN. A nearly gapless cell's index can be a fifth from the others'.", "check_against_measurements": {"summary": "Against measurements on chalcogenide films and glasses, this method's mean error, and its root-mean-square error in a change, were: density 3% low and 4% (32 cases, and 1 with no value); Young's modulus 14% low and 20% (32 cases); index 7% high and 11% (18 cases); dielectric constant κ 4% high and 24% (8 cases, and 2 with no value); Tauc gap 22% low and 29% (27 cases). Over amorphous materials of all sorts, they were 1% high and 2% for 50 bond lengths, and 1% high and 13% for 53 coordination numbers. Between like materials the Tauc gap did no better than predicting no change. There were too few cases to judge dielectric constant κ. No formation energy or thermal conductivity was compared.", "properties": {"density": {"bar": "met", "least_change_taken_as_resolved": "10%"}, "Young's modulus": {"bar": "missed, with an error in a change of 20%, against a bar of 13% and 44% for predicting no change", "least_change_taken_as_resolved": "22%"}, "refractive index": {"bar": "missed, with an error in a change of 11%, against a bar of 3.5% and 22% for predicting no change", "least_change_taken_as_resolved": "13%"}, "mean bond length": {"bar": "missed, with an error in a change of 2.7% among films, against a bar of 2% and 22% for predicting no change", "least_change_taken_as_resolved": "4%"}, "mean coordination number": {"bar": "missed, with an error in a change of 13% (15% among films), against a bar of 10% and 69% for predicting no change", "least_change_taken_as_resolved": "17%"}}, "failed": {"Tauc gap, between like materials": "an error in a change of 29%, against a bar of 9% and 24% for predicting no change"}}, "atoms_in_the_cell": {"Ge": 28, "Se": 19, "Si": 40, "Te": 13}, "density_g_per_cm3": 3.902, "youngs_modulus_gpa": 43.956, "mean_coordination": 3.38, "mean_bond_length_angstrom": 2.422, "formation_energy_ev_per_atom": 0.012, "bulk_modulus_gpa": 29.456, "shear_modulus_gpa": 17.564, "failures": [], "structure_from_the_learned_potential": {"cubic_cell_side_angstrom": 13.889, "positions_angstrom": {"Ge": [[9.153, 6.648, 12.974], [3.126, 9.872, 2.394], [3.977, 13.443, 10.183], [0.724, 13.625, 8.841], [7.761, 1.67, 1.453], [12.102, 5.613, 8.331], [11.99, 3.182, 8.949], [12.044, 8.122, 0.96], [4.025, 10.559, 4.542], [9.529, 10.714, 1.29], [8.519, 3.634, 9.433], [4.348, 0.407, 5.754], [7.681, 4.135, 1.602], [5.826, 4.448, 11.752], [5.036, 9.334, 11.422], [6.647, 5.361, 9.613], [12.066, 10.629, 0.842], [5.675, 11.701, 10.733], [7.55, 12.562, 12.2], [7.671, 1.051, 12.992], [7.687, 7.407, 5.664], [8.308, 9.081, 9.751], [2.816, 12.559, 5.018], [10.479, 3.259, 10.945], [3.755, 8.806, 6.221], [5.784, 7.763, 7.248], [1.733, 12.069, 7.138], [6.238, 7.827, 9.681]], "Se": [[7.184, 2.436, 5.263], [10.06, 11.584, 6.684], [2.436, 7.123, 5.036], [13.55, 3.972, 1.192], [12.202, 0.77, 5.473], [7.036, 1.71, 9.451], [4.22, 3.746, 3.376], [10.13, 6.341, 9.466], [13.186, 0.434, 0.152], [3.99, 1.387, 11.707], [3.509, 4.939, 12.102], [1.485, 1.25, 3.008], [12.705, 4.883, 4.821], [13.634, 11.012, 6.167], [9.888, 2.637, 7.516], [12.273, 13.275, 8.861], [12.611, 10.93, 12.363], [2.839, 8.664, 12.194], [2.162, 6.333, 1.272]], "Si": [[9.345, 12.441, 2.932], [7.119, 8.55, 3.666], [11.658, 9.107, 11.462], [10.026, 7.922, 6.03], [9.981, 6.956, 1.314], [12.846, 12.649, 4.59], [1.028, 12.923, 3.426], [12.014, 11.253, 7.882], [10.83, 11.437, 4.47], [6.071, 0.389, 2.534], [11.361, 3.72, 0.477], [11.547, 1.653, 3.43], [10.955, 5.102, 12.476], [7.178, 12.643, 3.799], [3.608, 6.833, 13.399], [13.426, 1.819, 1.964], [5.548, 7.121, 2.672], [6.134, 2.098, 11.513], [5.279, 1.894, 4.144], [6.163, 9.41, 13.557], [10.847, 3.793, 4.033], [10.067, 8.357, 8.32], [5.761, 7.222, 0.366], [9.339, 8.881, 11.922], [9.885, 0.684, 2.087], [3.234, 7.565, 2.9], [9.961, 4.735, 2.072], [6.121, 10.637, 3.44], [5.099, 10.69, 1.32], [11.156, 5.873, 6.203], [11.07, 1.305, 0.14], [6.181, 4.972, 3.323], [9.876, 1.189, 12.054], [9.505, 4.292, 5.886], [10.864, 9.096, 4.163], [8.208, 10.474, 13.251], [9.173, 8.725, 2.566], [7.123, 5.484, 13.501], [12.076, 9.19, 9.115], [7.235, 4.905, 5.465]], "Te": [[4.546, 13.125, 0.852], [1.655, 12.57, 10.992], [7.133, 11.14, 8.661], [3.725, 1.327, 8.101], [5.278, 5.076, 7.283], [0.021, 7.531, 8.513], [1.102, 11.275, 1.492], [2.696, 9.986, 8.353], [9.662, 12.956, 10.704], [0.603, 2.322, 8.508], [6.704, 13.226, 6.233], [12.895, 6.941, 12.431], [13.087, 8.172, 3.385]]}}, "structure_relaxed_by_dft": {"cubic_cell_side_angstrom": 13.904, "positions_angstrom": {"Ge": [[9.169, 6.644, 13.026], [3.229, 9.875, 2.349], [3.974, 13.433, 10.197], [0.716, 13.725, 8.767], [7.782, 1.686, 1.481], [12.133, 5.633, 8.335], [11.893, 3.194, 8.933], [12.051, 8.165, 0.947], [4.084, 10.599, 4.524], [9.532, 10.714, 1.308], [8.459, 3.882, 9.049], [4.259, 0.384, 5.725], [7.683, 4.154, 1.64], [5.702, 4.485, 11.844], [5.032, 9.38, 11.483], [6.614, 5.448, 9.811], [12.112, 10.705, 0.911], [5.693, 11.725, 10.771], [7.562, 12.582, 12.231], [7.657, 1.083, 12.993], [7.693, 7.37, 5.762], [8.299, 9.047, 9.834], [2.762, 12.539, 4.959], [10.231, 3.373, 10.816], [3.785, 8.888, 6.24], [5.79, 7.829, 7.322], [1.689, 12.108, 7.106], [6.185, 7.867, 9.767]], "Se": [[7.152, 2.385, 5.347], [10.045, 11.639, 6.68], [2.436, 7.201, 5.097], [13.553, 3.947, 1.154], [12.351, 0.637, 5.382], [7.007, 1.847, 9.45], [4.239, 3.733, 3.397], [10.175, 6.382, 9.511], [13.169, 0.425, 0.071], [3.977, 1.36, 11.727], [3.374, 4.932, 12.298], [1.499, 1.152, 2.912], [12.687, 5.048, 4.7], [13.626, 10.955, 6.152], [10.302, 2.335, 7.241], [12.27, 13.315, 8.807], [12.663, 10.932, 12.376], [2.832, 8.72, 12.26], [2.134, 6.364, 1.371]], "Si": [[9.365, 12.472, 2.926], [7.138, 8.516, 3.734], [11.697, 9.127, 11.496], [10.013, 7.916, 6.092], [10.03, 6.939, 1.354], [12.891, 12.51, 4.467], [1.044, 12.813, 3.276], [12.018, 11.284, 7.855], [10.811, 11.418, 4.466], [6.116, 0.359, 2.578], [11.359, 3.713, 0.416], [11.612, 1.643, 3.421], [10.937, 5.09, 12.42], [7.232, 12.662, 3.86], [3.57, 6.867, 13.5], [13.447, 1.777, 1.907], [5.558, 7.101, 2.727], [6.112, 2.157, 11.509], [5.281, 1.871, 4.174], [6.219, 9.382, 13.575], [10.87, 3.793, 4.029], [10.061, 8.379, 8.36], [5.758, 7.225, 0.42], [9.38, 8.881, 11.973], [9.931, 0.703, 2.068], [3.258, 7.59, 2.962], [9.99, 4.703, 2.054], [6.221, 10.643, 3.466], [5.243, 10.684, 1.336], [11.145, 5.851, 6.213], [11.052, 1.315, 0.065], [6.214, 4.958, 3.412], [9.852, 1.258, 11.981], [9.595, 4.153, 5.962], [10.83, 9.081, 4.216], [8.228, 10.486, 13.277], [9.166, 8.701, 2.585], [7.108, 5.489, 13.545], [12.061, 9.25, 9.144], [7.277, 4.838, 5.57]], "Te": [[4.665, 13.102, 0.836], [1.624, 12.555, 10.906], [7.202, 11.131, 8.746], [3.699, 1.221, 8.127], [5.297, 5.147, 7.393], [0.0, 7.603, 8.521], [1.301, 11.258, 1.304], [2.749, 10.086, 8.362], [9.658, 12.975, 10.715], [0.489, 2.434, 8.615], [6.522, 13.086, 6.274], [12.907, 6.899, 12.49], [13.129, 8.391, 3.381]]}}, "run_times": ["melt and quench on a learned NEP in LAMMPS, and an anneal on PET-MAD-S 1.6, 6 runs (100 atoms): 1,422 to 1,486 s each on 4 vCPUs (AMD EPYC).", "r²SCAN+rVV10 relaxation in VASP, 6 runs (100 atoms): 368 to 900 s each on 16 vCPUs (AMD EPYC, Intel Xeon).", "r²SCAN response to a field in VASP, 3 runs (100 atoms): 1,735 to 2,251 s each on 16 vCPUs (AMD EPYC, Intel Xeon).", "r²SCAN+rVV10 force constants in VASP, 3 runs (100 atoms): 633 to 1,110 s each on 16 vCPUs (AMD EPYC).", "r²SCAN+rVV10 elastic constants in VASP, 6 runs (100 atoms): 545 to 861 s each on 16 vCPUs (AMD EPYC, Intel Xeon).", "HSE06 levels in VASP, 4 runs (100 atoms): 94 to 153 s each on 16 vCPUs (AMD EPYC, Intel Xeon).", "r²SCAN optical spectrum in VASP, 4 runs (100 atoms): 311 to 967 s each on 16 vCPUs (AMD EPYC, Intel Xeon).", "r²SCAN response to a field in VASP, with no result: 55 s on 16 vCPUs (Intel Xeon)."]}